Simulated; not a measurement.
{"formula": "TaS2", "space_group": "R3m", "property": "a calculation that gave no result", "of": {"calculation": "magnetocrystalline anisotropy", "settings": {"functional": "r2SCAN", "self-consistent": false}}, "method": {"name": "magnetocrystalline anisotropy, for the crystal as relaxed in r²SCAN+rVV10", "program": "dft"}, "caution": "The crystal's structure or ground state is in some doubt; see the notes after the results.", "structure": {"cell": {"a": 3.344, "c": 36.008}, "sites": [["Ta", "3a", 0, 0, 0], ["Ta", "3a", 0, 0, 0.166], ["S", "3a", 0, 0, 0.2909], ["S", "3a", 0, 0, 0.4564], ["S", "3a", 0, 0, 0.5423], ["S", "3a", 0, 0, 0.7091]], "relaxed_in": "r²SCAN+rVV10", "starting_structure": "a calculated one from the Materials Project"}, "ground_state": {"method": "r²SCAN+rVV10", "program": "dft", "energy_above_hull_meV_per_atom": 6, "magnetic_order": "ferromagnetic"}, "notes_on_the_results": {"notes": ["The anisotropy is not settled, since the spins' response to spin–orbit coupling could not be solved.", "The remaining notes are on the crystal's structure and ground state.", "The crystal lies 6 meV per atom above another structure of this formula, a measured one (COD 9007815) in space group P6_3/mmc.", "DFT often gives a metal weak moments that the real one lacks, so this one's may not be real."]}, "run_times": {"this_calculation": ["r²SCAN single point with force-theorem magnetic anisotropy, stopped by an error (6 atoms, 361 k-points, spin-polarised): 18 s on 16 vCPUs (AMD EPYC)."]}}